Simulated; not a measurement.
{"formula": "La3Sb3N", "space_group": "C2/m", "property": "plasma frequency and Fermi velocity", "method": {"name": "r²SCAN+rVV10", "program": "The DFT code and BoltzTraP2 26.3.1", "known_error": "In our tests on 28 metals, its plasma frequencies missed the measured ones by 13% in the median and were mostly too high, most of all in the magnets Fe and FeSn, at 1.7 and 2.6 times the measured."}, "notes": ["BoltzTraP2 interpolated the bands from 1100 irreducible k-points. The sums over the Fermi surface are at 300 K, without spin–orbit coupling. The plasma frequency is Drude's, unscreened. All electrons are taken to have one mean free path λ, which isn't calculated. Correlations that make electrons heavier are left out."], "values": {"plasma_frequency_eV": 2.14, "rms_fermi_velocity_1e5_m_per_s": 4.02, "resistivity_times_mean_free_path_1e-16_ohm_m2": 49.6, "lowest_plasma_frequency_eV": 0.91, "highest_plasma_frequency_eV": 3.18, "resistivity_times_mean_free_path_along_best_axis_1e-16_ohm_m2": 25.9, "resistivity_times_mean_free_path_along_worst_axis_1e-16_ohm_m2": 210}, "structure": {"cell": {"a": 8.188, "b": 11.411, "c": 8.93, "beta": 102.59}, "sites": [["La", "4i", 0.1519, 0, 0.3822], ["La", "8j", 0.2245, 0.3334, 0.2391], ["Sb", "4g", 0, 0.125, 0], ["Sb", "4h", 0, 0.3015, 0.5], ["Sb", "4i", 0.3701, 0, 0.0807], ["N", "4i", 0.153, 0, 0.6442]], "relaxed_in": "r²SCAN+rVV10", "starting_structure": "a calculated one from the Alexandria database"}, "ground_state": {"method": "r²SCAN+rVV10", "program": "dft", "energy_above_hull_meV_per_atom": 43, "magnetic_order": "none"}, "notes_on_the_results": {"notes": ["The plasma frequency is 3.18 eV along a, 1.68 along b and 0.91 normal to the ab plane, with a root mean square of 2.14. On their own k-mesh, these sums have 0.32 states per eV and atom at the Fermi level.", "The resistivity times λ is 25.9 × 10⁻¹⁶ Ω m² along a, 58.7 along b and 210 normal to the ab plane, with a harmonic mean of 49.6."]}, "run_times": {"this_property": ["r²SCAN+rVV10 single point with band energies, 7 runs (14 atoms, 120 k-points): from 25 s (bands at 63 k-points) to 1.8 min (bands at 1,100 k-points) on 16 vCPUs (AMD EPYC), summing to 7.5 min.", "BoltzTraP2, band interpolation and Boltzmann transport, 4 runs (14 atoms, 3 bands): from 2 s (63 irreducible k-points) to 6 s (1,100 irreducible k-points) on 4 vCPUs (AMD EPYC), summing to 14 s.", "Together these used 2.0 vCPU-hours."]}}